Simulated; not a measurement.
{"formula": "Gd2Ag", "space_group": "I4/mmm", "property": "optical response and colour of a metal", "method": {"name": "r²SCAN", "program": "dft", "known_error": "In our tests on 21 metals, its reflectance near 633 nm missed the measured one by 4 percentage points in the median, but by 19 to 28 in copper, TiN and AuAl₂, and in an earlier test by 38 in VN."}, "notes": ["The spectrum is that of independent particles, without local fields or spin–orbit coupling. The free electrons' damping isn't calculated, but taken as 0.1 eV. The transitions between bands are smeared by 0.1 eV, and their lifetimes, which would smooth peaks and dips, are left out.", "A reflectance is a flat surface's at normal incidence, and the colour is that of its mirror reflection in daylight. They and ε are means over polarisations. The film is free-standing and has that mean ε, and the sunlight is AM1.5G. The sphere is far smaller than the wavelength, and a value for a range is a mean over photon energy. The dip is the lowest clear local minimum from 390 to 750 nm, and its place is only rough.", "r²SCAN puts the filled d bands of Ag too high, so any transitions from them begin too low, in a true metal by some tenths of an eV. These are the figures of the magnetic order that is given, and can change much with that order. The plasma energy and colour can be far off if the moments are false. r²SCAN misplaces the f levels of Gd, so the transitions from or to them are unreliable.", "The lowest plasmon is taken as the first energy at which ε₁ rises through zero with an ε₂ under 2, or under 5 if that zero is sharp. The strongest peak of energy loss can lie far higher. Over 8 eV ε₁ often grazes zero, so the plasmon can be many eV wide, and another zero could have counted. Its energy hasn't been tested against measurement.", "The remaining notes are on the crystal's structure and ground state.", "r²SCAN can choose the wrong magnetic order in a metal."], "structure": {"cell": {"a": 3.657, "c": 12.252}, "sites": [["Gd", "4e", 0, 0, 0.3515], ["Ag", "2a", 0, 0, 0]], "relaxed_in": "r²SCAN", "starting_structure": "a calculated one from the Alexandria database"}, "values": {"unscreened_plasma_energy_of_free_electrons_eV": 3.64, "least_unscreened_plasma_energy_over_polarisations_eV": 2.64, "polarisation_of_plasmon_and_onset": "across c", "lowest_plasmon_eV": 11.85, "interband_onset_eV": null, "reflectance_percent": {"450 nm": 51, "550 nm": 53, "633 nm": 50, "650 nm": 50}, "permittivity_at_633_nm": {"ε1": 0.95, "ε2": 18}, "dip_in_reflectance": {"wavelength_nm": 670, "reflectance_percent": 50}, "interband_ε2": {"0.5 eV": 30, "0.75 eV": 28, "1 eV": 27, "1.25 eV": 20, "1.5 eV": 18, "2 eV": 17, "3 eV": 9.2, "5 eV": 4.7}, "colour_CIELAB": {"L*": 78, "a*": -3, "b*": 1, "C*": 3}, "sunlight_absorbed_by_an_opaque_piece_percent": 45, "daylight_through_a_10_nm_film_percent": 27, "width_of_hyperbolic_range_eV": 0.0, "absorption_of_a_small_sphere_in_water_um2_per_um3": {"400 to 700 nm": 20, "700 to 1350 nm": 7.0}, "mean_interband_ε2_from_800_to_2500_nm": 24}, "ground_state": {"method": "r²SCAN", "program": "dft", "energy_above_hull_meV_per_atom": 0, "magnetic_order": "ferromagnetic"}, "notes_on_the_results": {"notes": ["The free electrons' plasma energy is 3.64 eV (4.0 across c and 2.6 along c). The plasmon is given for light polarised across c, where the crystal conducts best. That polarisation's ε₁ first rises through zero at 1.78 eV, but with an ε₂ of 14 that is too damped to count as a plasmon. The lowest zero that is sharp, or has little loss, is the plasmon at 11.85 eV.", "For light polarised across c, the ε₂ of the transitions between bands is already over 1 at 0.3 eV, the lowest energy that is looked at, so no onset is given. A clear window, in which it stays under 1 just above the plasmon, is looked for only where the plasmon lies under 5 eV.", "At 633 nm, depending on the polarisation, it reflects 48% across c and 56% along c, a contrast of 8 points.", "Between 0.5 and 5 eV, a small sphere of it in water absorbs with its most prominent peak at 4.52 eV, where its cross-section for each volume is 78 μm² per μm³ and ε is −1.4 + 4.1i for the polarisation that absorbs most. The sphere's plasmon needs ε₁ near −3.5 and a small ε₂.", "From 0.60 eV to 1.77 eV, ε₁ is negative for one polarisation and positive for another, and that is the widest of several such stretches. But to count as hyperbolic it has to be larger in size than ε₂ in both, and no such range is 0.05 eV wide. Within that stretch it comes nearest at 1.29 eV, where ε is −3.8 + 20i across c and 4.1 + 20i along c."]}, "run_times": {"this_property": ["r²SCAN single point with independent-particle optics (3 atoms, 2,700 k-points, 1,350-point k-mesh for the optics, 85 bands, k·p interpolation between the k-points, spin-polarised): 2.3 min on 4 vCPUs (Intel Xeon)."]}}